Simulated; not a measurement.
{"formula": "RbK2OF", "space_group": "P2_1/m", "property": "relaxed structure and formation energy", "method": {"name": "r²SCAN", "program": "dft", "known_error": "On oxides and halides in our tests, it missed measured formation enthalpies by 0.07 eV per atom and volumes by 1% on average. Its competing phases and elements may have used any of our builds. Put on one zero, their energies agreed within 0.13 meV per atom in nine of ten, but about one magnetic run in fifty ended in another state."}, "notes": ["A learned potential took the relaxation's first steps, and DFT finished it. No distortion of lower symmetry was looked for, except any that an order of spins or orbitals brings, so the crystal may be unstable against one.", "The hull is built from a list of measured and predicted phases of these elements, in the same method. Most of those were relaxed by a learned potential and then loosely by DFT, which in a few left the potential's cell as it was.", "A label such as K1 counts that element's sites, in the structure's order.", "The formation energy is relative to bcc Rb, bcc K, O₂ molecules and F₂ molecules.", "Our list of phases has no other structure of this formula, so none was compared.", "The gap in r²SCAN is typically 20 to 30% too narrow, by our tests."], "structure": {"cell": {"a": 7.639, "b": 3.82, "c": 8.368, "beta": 113.17}, "sites": [["Rb", "2e", 0.0446, 0.25, 0.338], ["K", "2e", 0.5751, 0.25, 0.3495], ["K", "2e", 0.6704, 0.25, 0.988], ["O", "2e", 0.2642, 0.25, 0.7775], ["F", "2e", 0.697, 0.25, 0.6872]], "relaxed_in": "r²SCAN", "before_relaxation": {"source": "a calculated one from the Alexandria database", "space_group": "P2_1/m", "cell": {"a": 7.553, "b": 3.834, "c": 8.696, "beta": 105.1}, "sites": [["Rb", "2e", 0.0165, 0.25, 0.2898], ["K", "2e", 0.5828, 0.25, 0.3477], ["K", "2e", 0.6646, 0.25, 0.9646], ["O", "2e", 0.2725, 0.25, 0.8171], ["F", "2e", 0.695, 0.25, 0.6642]]}}, "values": {"formation_energy_eV_per_atom": -1.792, "energy_above_hull_meV_per_atom": 56, "cohesive_energy_eV_per_atom": 3.03, "band_gap_eV": 1.67, "gap_is_direct": true, "least_direct_gap_eV": 1.67, "density_g_per_cm3": 2.94, "volume_Å3_per_atom": 22.45, "magnetic_order": "none", "dimensions_of_bonding": 3, "is_polar": false, "nearest_neighbours_Å": {"K–F": 2.6, "K–O": 2.64, "Rb–F": 2.81}, "neighbours": {"Rb": "2 F at 2.81 Å, 3 O (2 at 2.89 and 1 at 3.39 Å) and 1 K at 3.19 Å", "K1": "3 F (1 at 2.60 and 2 at 2.75 Å) and 2 O at 2.70 Å [KF₃O₂ square pyramid]", "K2": "1 F at 2.60 Å and 3 O (2 at 2.64 and 1 at 2.90 Å) [KFO₃, with angles of 83, 93, 107 and 131°]", "O": "5 K (2 at 2.64, 2 at 2.70 and 1 at 2.90 Å) and 3 Rb (2 at 2.89 and 1 at 3.39 Å)", "F": "4 K (2 at 2.60 and 2 at 2.75 Å) and 2 Rb at 2.81 Å"}, "shortest_distances_of_other_pairs_Å": {"K–K": 3.3, "Rb–Rb": 3.59}, "lowest_mixture_of_other_formulas": [{"formula": "K2O", "space_group": "Fm-3m", "share_of_atoms": 0.6, "formation_energy_eV_per_atom": -1.167, "structure_is_from": "the Materials Project"}, {"formula": "RbF", "space_group": "Fm-3m", "share_of_atoms": 0.4, "formation_energy_eV_per_atom": -2.87, "structure_is_from": "the Materials Project"}], "energy_above_that_mixture_meV_per_atom": 56}, "notes_on_the_results": {"notes": ["No moments survive from a start with parallel spins.", "The band gap is direct, at Γ."]}, "run_times": {"relaxation_and_ground_state": ["The learned potential PET-MAD, first guess at the structure, which DFT may not use (10 atoms): 15 s on 4 vCPUs (Intel Xeon).", "r²SCAN single point, 2 runs (10 atoms): 13 s (36 k-points, spin-polarised) and 19 s (180 k-points) on 4 vCPUs (Intel Xeon).", "r²SCAN relaxation, 2 runs (10 atoms): 11 s (48 k-points, 2 steps) and 22 s (36 k-points, 10 steps) on 4 vCPUs (Intel Xeon).", "r²SCAN single point with band energies (10 atoms, 48 k-points, bands at 108 k-points): 3 s on 16 vCPUs (AMD EPYC).", "r²SCAN single point with band energies (10 atoms, 48 k-points, bands at 5 k-points): 8 s on 4 vCPUs (Intel Xeon).", "Together these used 6.7 vCPU-minutes."]}}